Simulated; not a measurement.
{"formula": "BaFeRuAs2", "space_group": "I-4m2", "property": "orbital make-up of the electronic states", "method": {"name": "r²SCAN, with Löwdin's projections of the states", "program": "our DFT code", "known_error": "In our tests on 61 crystals, our DFT code and VASP agreed within 0.05 eV on a centre and 1 point on a share nine times in ten, but another choice of orbitals often changes a share by 10 to 60% of itself, and typically moves a centre by 0.1 eV, or by 0.3 for an early metal's d and 0.7 for a metal's p."}, "notes": ["Our DFT code projects the states on free atoms' orbitals, made orthogonal by Löwdin's method, and our own script averages over energy, so counts and shares are approximate.", "A shell's centre is the mean energy of the middle 80% of its filled states, over all its element's atoms, and its marks are the means around their 10% and 90% points. Its count includes its share of the bonds, so a formally empty shell has one too.", "Energies are from the Fermi level, and states are counted down to −12 eV, or −17 for Ba 5p, As 4s and As 4p. A shell may have gaps between its marks, so its centre is a mean and needn't be a level. Weight in a distant band can pull a mark far out, and the centre too.", "Densities of states are of both spins, and are converged to about 5%, except beside narrow peaks and in dips. Those at the Fermi level are averaged over about 0.1 eV, so beside a steep edge they take in its tail.", "The rest of the states lies in shells that aren't named, such as most elements' outer s, or in no orbital, as between the atoms. Most metals' empty p shells aren't projected on, so their neighbours' counts and shares take in part of that weight.", "The empty d shell of Ba is projected on for the shares, and not for the counts.", "The d shell of Ba is wide enough to take in part of the neighbours' states, so its weight at the Fermi level can be too high.", "These states are calculated without spin–orbit coupling, which would split Ba 5p.", "The remaining notes are on the crystal's structure and ground state.", "r²SCAN puts the magnetic metals Cr, Fe and Co too low in energy beside many of their compounds, so one that has been made can seem unstable, most of all where that element is among its competing phases.", "r²SCAN can give a metal moments that are too large, or that the real one lacks, and can choose the wrong order."], "values": {"filled_shells": {"Ba 5p": {"electrons_per_atom": 6.0, "centre_eV": -14.13, "lower_mark_eV": -14.6, "upper_mark_eV": -13.2}, "Fe 3d": {"electrons_per_atom": 6.7, "centre_eV": -2.85, "lower_mark_eV": -4.7, "upper_mark_eV": -0.7}, "Ru 4d": {"electrons_per_atom": 7.5, "centre_eV": -2.61, "lower_mark_eV": -5.1, "upper_mark_eV": -0.6}, "As 4s": {"electrons_per_atom": 1.7, "centre_eV": -11.64, "lower_mark_eV": -12.6, "upper_mark_eV": -7.9}, "As 4p": {"electrons_per_atom": 4.0, "centre_eV": -3.81, "lower_mark_eV": -5.4, "upper_mark_eV": -1.4}}, "states_at_the_fermi_level_per_eV_per_atom": 0.21, "mean_states_per_eV_per_atom_in_ranges_from_the_fermi_level": {"−1.5 to 0 eV": 0.72, "−0.3 to 0 eV": 0.43, "0 to 0.3 eV": 0.25, "0 to 1.5 eV": 0.7}, "shares_at_the_fermi_level_percent": {"Ru 4d": 41, "Fe 3d": 27, "As 4p": 16, "Ba 5d": 9, "As 4s": 1, "the rest": 5}, "states_at_the_fermi_level_per_eV_per_atom_of_its_element": {"Ba 5d": 0.099, "Fe 3d": 0.29, "Ru 4d": 0.44, "As 4s": 0.007, "As 4p": 0.085}}, "structure": {"cell": {"a": 4.024, "c": 13.074}, "sites": [["Ba", "2a", 0, 0, 0], ["Fe", "2c", 0, 0.5, 0.25], ["Ru", "2d", 0, 0.5, 0.75], ["As", "4e", 0, 0, 0.3538]], "relaxed_in": "r²SCAN", "starting_structure": "a calculated one from the Materials Project"}, "ground_state": {"method": "r²SCAN", "program": "our DFT code", "energy_above_hull_meV_per_atom": 58, "magnetic_order": "antiferromagnetic"}, "notes_on_the_results": {"notes": ["Within 1.5 eV of the Fermi level the density of states, per eV and atom and averaged over about 0.1 eV, is highest (1.08) at +0.65 eV. Within 1.5 eV of the Fermi level it is lowest (0.17) at +0.10 eV."]}, "run_times": {"this_property": ["Our DFT code, r²SCAN single point with density of states, 2 runs (10 atoms, 294 k-points, 2,028-point k-mesh for the density of states, spin-polarised): 3.5 to 4.2 min each on 16 vCPUs.", "Of these, the runs added for the analysis of the shells used 55 vCPU-minutes.", "Of these, the runs added for the analysis of the Fermi level used 68 vCPU-minutes."]}}